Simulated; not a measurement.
{"formula": "K2HfCl8", "space_group": "C2/m", "property": "orbital make-up of the electronic states", "method": {"name": "r²SCAN+rVV10, with Löwdin's projections of the states", "program": "our DFT code", "known_error": "In our tests on 61 crystals, our DFT code and VASP agreed within 0.05 eV on a centre and 1 point on a share nine times in ten, but another choice of orbitals often changes a share by 10 to 60% of itself, and typically moves a centre by 0.1 eV, or by 0.3 for an early metal's d and 0.7 for a metal's p."}, "notes": ["Our DFT code projects the states on free atoms' orbitals, made orthogonal by Löwdin's method, and our own script averages over energy, so counts and shares are approximate.", "A shell's centre is the mean energy of the middle 80% of its filled states, over all its element's atoms, and its marks are the means around their 10% and 90% points. Its count includes its share of the bonds, so a formally empty shell has one too.", "Energies are from the valence-band top, and states are counted down to −17 eV. A shell may have gaps between its marks, so its centre is a mean and needn't be a level. Weight in a distant band can pull a mark far out, and the centre too.", "The shares of the highest filled and the lowest empty state are means over any states that are degenerate with them. Those within 0.3 eV can differ, since a flatter band nearby can outweigh that state.", "The rest of the states lies in shells that aren't named, such as most elements' outer s, or in no orbital, as between the atoms. Most metals' empty p shells aren't projected on, so their neighbours' counts and shares take in part of that weight.", "These states are calculated without spin–orbit coupling, which would split Hf 5d.", "The remaining notes are on the crystal's structure and ground state.", "The gap of a halide in r²SCAN+rVV10 is typically 25 to 35% too narrow, by our tests."], "values": {"filled_shells": {"K 3p": {"electrons_per_atom": 6.0, "centre_eV": -11.45, "lower_mark_eV": -11.5, "upper_mark_eV": -11.4}, "Hf 5d": {"electrons_per_atom": 2.4, "centre_eV": null, "lower_mark_eV": null, "upper_mark_eV": -1.9}, "Cl 3p": {"electrons_per_atom": 5.4, "centre_eV": -1.51, "lower_mark_eV": -3.5, "upper_mark_eV": -0.3}}, "shares_within_0.3_eV_of_the_valence_band_top_percent": {"Cl 3p": 99, "the rest": 1}, "shares_within_0.3_eV_of_the_conduction_band_bottom_percent": {"Cl 3p": 87, "Hf 5d": 5, "the rest": 8}, "shares_of_the_highest_filled_state_percent": {"Cl 3p": 100}, "shares_of_the_lowest_empty_state_percent": {"Cl 3p": 83, "Hf 5d": 9, "the rest": 8}}, "structure": {"cell": {"a": 11.686, "b": 8.768, "c": 7.58, "beta": 116.94}, "sites": [["K", "4i", 0.2627, 0, 0.6288], ["Hf", "2a", 0, 0, 0], ["Cl", "4i", 0.2037, 0, 0.9808], ["Cl", "4i", 0.4186, 0, 0.3667], ["Cl", "8j", 0.0837, 0.1956, 0.2598]], "relaxed_in": "r²SCAN+rVV10", "starting_structure": "a calculated one from the Alexandria database"}, "ground_state": {"method": "r²SCAN+rVV10", "program": "our DFT code", "energy_above_hull_meV_per_atom": 56, "magnetic_order": "none"}, "notes_on_the_results": {"notes": ["Part of Hf 5d lies far down, among the s bands, which pull its lower mark down to −13.6 eV, and can pull its centre too, which comes out at −3.53 eV, so neither is given as a value.", "The highest energy at which K 3p holds most of the states is −11.35 eV, and the next band begins 0.05 eV above that."]}, "run_times": {"this_property": ["Our DFT code, r²SCAN+rVV10 single point with density of states (11 atoms, 4×4×4 k-mesh, 648-point k-mesh for the density of states): 45 s on 16 vCPUs (Intel Xeon)."]}}